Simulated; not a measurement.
{"formula": "K3MnBr5", "space_group": "I4/mcm", "property": "orbital make-up of the electronic states", "method": {"name": "r²SCAN+U+rVV10 (U = 1.7 eV on Mn), with Löwdin's projections of the states", "program": "our DFT code", "known_error": "In our tests on eleven compounds of Cr to Ni, VASP's U, which acts on other orbitals than our DFT code's, gave the d states 1 to 9 points more of the valence edge, in one made the lowest empty state another band's, and moved the d states' centre up by up to 0.4 eV and the anion's p down by up to 0.6 in the five where those were compared, while another choice of orbitals often changes a share by 10 to 60% of itself."}, "notes": ["Our DFT code projects the states on free atoms' orbitals, made orthogonal by Löwdin's method, and our own script averages over energy, so counts and shares are approximate.", "A shell's centre is the mean energy of the middle 80% of its filled states, over all its element's atoms, and its marks are the means around their 10% and 90% points. Its count includes its share of the bonds, so a formally empty shell has one too.", "Energies are from the valence-band top, and states are counted down to −12 eV, or −17 for K 3p and Br 4p. A shell may have gaps between its marks, so its centre is a mean and needn't be a level. Weight in a distant band can pull a mark far out, and the centre too.", "The U lowers the filled states of the shell that it acts on and raises the empty ones, so these figures depend on its size.", "The shares of the highest filled and the lowest empty state are means over any states that are degenerate with them. Those within 0.3 eV can differ, since a flatter band nearby can outweigh that state.", "The rest of the states lies in shells that aren't named, such as most elements' outer s, or in no orbital, as between the atoms. At the lowest empty state it is so large that the named shells are a poor description. Most metals' empty p shells aren't projected on, so their neighbours' counts and shares take in part of that weight.", "These states are calculated without spin–orbit coupling, which would split Br 4p.", "The remaining notes are on the crystal's structure and ground state.", "In our tests on five chlorides and bromides, the gap in r²SCAN with a U was up to 1.5 eV too narrow.", "r²SCAN+U+rVV10 can choose the wrong magnetic order, or give one to a crystal that really has none."], "values": {"filled_shells": {"K 3p": {"electrons_per_atom": 6.0, "centre_eV": -12.45, "lower_mark_eV": -12.7, "upper_mark_eV": -12.2}, "Mn 3d": {"electrons_per_atom": 5.2, "centre_eV": -3.15, "lower_mark_eV": -3.9, "upper_mark_eV": -0.9}, "Br 4p": {"electrons_per_atom": 5.7, "centre_eV": -1.58, "lower_mark_eV": -3.1, "upper_mark_eV": -0.3}}, "shares_within_0.3_eV_of_the_valence_band_top_percent": {"Br 4p": 95, "Mn 3d": 3, "the rest": 2}, "shares_within_0.3_eV_of_the_conduction_band_bottom_percent": {"Mn 3d": 84, "Br 4p": 5, "the rest": 11}, "shares_of_the_highest_filled_state_percent": {"Br 4p": 99, "the rest": 1}, "shares_of_the_lowest_empty_state_percent": {"Mn 3d": 12, "Br 4p": 3, "the rest": 85}}, "structure": {"cell": {"a": 8.697, "c": 15.09}, "sites": [["K", "4a", 0, 0, 0.25], ["K", "8h", 0.1541, 0.6541, 0], ["Mn", "4b", 0, 0.5, 0.25], ["Br", "4c", 0, 0, 0], ["Br", "16l", 0.1575, 0.6575, 0.3533]], "relaxed_in": "r²SCAN+U+rVV10 (U = 1.7 eV on Mn)", "starting_structure": "a calculated one from the Alexandria database"}, "ground_state": {"method": "r²SCAN+U+rVV10", "program": "our DFT code", "energy_above_hull_meV_per_atom": 33, "magnetic_order": "antiferromagnetic"}, "notes_on_the_results": {"notes": ["The highest energy at which K 3p holds most of the states is −11.92 eV, and the next band begins 8.00 eV above that."]}, "run_times": {"this_property": ["Our DFT code, r²SCAN+U+rVV10 single point with density of states (18 atoms, 4×4×4 k-mesh, 8×8×8 k-mesh for the density of states, spin-polarised): 2.8 min on 16 vCPUs (Intel Xeon)."]}}